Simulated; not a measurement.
{"series": "Selective deposition: each precursor, with no inhibitor, on two surfaces. The first is bare CoSi₂(111), ending in a Si–Co–Si trilayer, and the second is amorphous SiO₂ with 4.1 OH per nm²", "what_changes": "the precursor", "about": "These values are gathered from the members' own records, and the series may have further members that aren't given here. A pair of members is compared in the methods that have both. The methods disagree on it if two put it in opposite orders, each by more than any stated margin, and it's otherwise too close to tell if one is within that margin. Signs are counted likewise. A percentage is null where the mean size is within the margin. Agreement between methods doesn't show that they're right.", "quantities": [{"quantity": "log₁₀ of the precursor's uptake on the first surface over that on the second, at 250 °C", "methods_and_checks": ["Plane-wave PAW DFT, on periodic slabs. Learned potentials quenched any glass and proposed the poses and paths, and r²SCAN+rVV10 refined the lowest, so it gives the structures, bond lengths and charges. The other functionals' energies are single points on those structures, with hybrids only where the slab has a gap. A lower pose or path may exist, and only a few sorts of first reaction were searched. Rates are by transition-state theory, with the precursor at 10 Pa, and some vibrations only estimated. They can't exceed the collisions, so methods that reach that limit agree whatever their barriers. The precursor's uptake is how often an empty site gains it for at least a second. Where the bound molecule stays that long, every collision is assumed to count, less any that a calculated saddle before that state turns back. Otherwise it's the collisions times the chance of its likeliest reaction that leaves its central atom there. It has a range where a product can fall back or carry that atom off, or where the whole molecule, if it ignored its neighbours, would fill most sites but leaves within a second, as the further step that uses that state up takes a second or no time. Where r²SCAN+rVV10 has a by-product leave within that second, its calculated exit is the further step, and gives no range. A method that gives a member such a range has no value for it, so the tallies leave it out, and can overstate the agreement. An H that splits off on a metal is assumed not to return. rev-vdW-DF2 and optB88-vdW are close kin, so their agreement shows little. A star marks what is bound to the surface, and ·H a molecule or ligand that has taken up a hydrogen. This method's transition states missed our check against measurements: r²SCAN+rVV10 put 18 of 19, mostly of small molecules on silicon and metals, lower against the gas than experiments do, and was off by 0.38 eV on average (76% of their mean size, or 3.7 decades in a rate at 250 °C), and rev-vdW-DF2 by 0.30 eV (59%). A second check judged r²SCAN+rVV10's mean errors by pass marks that we fixed beforehand. Its measurements are mostly of small molecules, and its desorptions mostly of weakly bound ones, near 200 K. The 55 free-energy barriers to desorption from metals were 22% off, mostly too high, which passes, but is no better than guessing one value for all (rev-vdW-DF2 was 30% off, mostly too low, and misses). Without Au and Ag r²SCAN+rVV10's error is 32%, which would miss. The 31 on bare oxides and graphite were 18% off, which passes (rev-vdW-DF2 was 29% off, and misses). The 20 prefactors of desorption were 1.5 decades off, mostly too high, which only just passes, but is no better than guessing one value for all. The 16 free-energy barriers to a first reaction on metals were 26% off, mostly too low, which misses (rev-vdW-DF2 was 26% off, mostly too low, and misses). The 14 free-energy barriers to a layer's decomposition on metals were 51% off, mostly too high, which misses, and is no better than guessing one value for all (rev-vdW-DF2 was 50% off, and misses). The worst was four times too high, in a perfect layer that left its fragments no free site, and 3 more layers gave no value. The 10 chances that a precursor reacts at a collision were 4.2 decades off, too high in 8, which misses, and is no better than guessing one value for all (rev-vdW-DF2 was 4.0 decades off, too high in 8, and misses). About half of those references are our estimates from the dose that saturates a face, whereas the calculation is for its best site. The 12 chances that H₂ or CH₄ reacts at a collision with a metal were 1.6 decades off, too high in 12, which passes (rev-vdW-DF2 was 1.0 decades off, too high in 10, and passes). The 43 full layers' densities were 27% off, which misses. On metals the outcome was right for 42 of 43 molecules that react on heating, and 18 of 27 that leave whole, which misses. Another 5 of its slowest cases hadn't ended. No rate was checked for a precursor of Mo, Ru or Hf, on a native oxide, or for any precursor on a layer. Such calculations failed our test of whether they predict a measured selectivity. A kinetic rule, which we fixed beforehand, turned their energies into a call of growth on one surface, on the other, or with no selectivity. It was right for 22 of 50 published cases (44%), where always saying “no selectivity” is right for 25. Of the 25 selective cases it got 6 and had 3 backwards, and it called 9 of the other 25 selective. Where all the functionals agreed it was right for 19 of 38. On 24 further cases it got 11, as does that same guess. This tests the slabs, the energies and that rule together, and says nothing of any one energy's accuracy. The simpler comparisons of rates that are given here weren't tested themselves, and neither they nor the methods' agreement should be read as a forecast of whether or where a film grows. Each surface is one small, ideal patch, which is taken to stay as it is. A rate is that of the most reactive site that was found, however scarce, so a face with few such sites can seem as reactive as one with many. Steps, grain boundaries, dirt, later reactions, the precursor's decomposition in the gas and the growth of nuclei are left out, so a ratio of first steps' rates isn't a film's selectivity."], "members": [{"member": "HfCl₄ [hafnium tetrachloride]", "note": "By r²SCAN+rVV10, on CoSi₂(111) the precursor is taken up by reacting (HfCl₄ → HfCl₃* + Cl*), at about 10^-2 s⁻¹, or at about 10^4 s⁻¹ if that product, which can fall back, is used up at once. On CoSi₂(111) part of that reaction's way has no calculated top, so the rate may be too high. On SiO₂ the precursor is taken up by reacting (O–H* + HfCl₄ → O–HfCl₃* + HCl), at about 10^4 s⁻¹. Its calculated uptake is left undecided between the two by all 3 methods. Its reaction on CoSi₂(111) has these doubts. Its top has no imaginary vibration among the atoms that were moved, so it's very flat, or needs more of the face to move. One of its bonds parts where no saddle was located, so its saddle is that of another stage."}, {"member": "Mo(CO)₆ [hexacarbonylmolybdenum]", "note": "By r²SCAN+rVV10, on CoSi₂(111) the precursor is taken up by reacting (Mo(CO)₆ → Mo(CO)₅* + CO*), at about 10^4 s⁻¹. On CoSi₂(111) part of that reaction's way has no calculated top, so the rate may be too high. On SiO₂ the precursor is taken up by reacting (Mo(CO)₆ → Mo(CO)₅* + CO), at about 10^-5 s⁻¹. Its calculated uptake is at least tenfold faster on CoSi₂(111) by r²SCAN+rVV10 and rev-vdW-DF2, but within tenfold on the two by optB88-vdW. Its binding on CoSi₂(111) has these doubts. The face has rearranged under the bound molecule, in that 1 of its Si–Si bonds parted. The binding includes that, and no barrier to it was searched for. The bound molecule has a bond far longer than in the gas (Mo–C, by 24%), so it's only loosely called whole. Its reaction on CoSi₂(111) has these doubts. One of its bonds parts where no saddle was located, so its saddle is that of another stage. Its reaction energy is that of a lower form of the product, to which no way was calculated.", "r²SCAN+rVV10": 8.2, "rev-vdW-DF2": 4.9, "optB88-vdW": -0.9}, {"member": "MoCl₅ [molybdenum pentachloride]", "note": "By r²SCAN+rVV10, on CoSi₂(111) the precursor binds by 3.4 eV and stays, and is assumed to be taken up at every collision, which is an upper limit, as any barrier on its way in is left out. On SiO₂ the precursor is taken up by reacting (O–H* + MoCl₅ → O–MoCl₄* + HCl), at about 10^3 s⁻¹. Its calculated uptake is at least tenfold faster on CoSi₂(111) by r²SCAN+rVV10 and rev-vdW-DF2, but within tenfold on the two by optB88-vdW. It's over 1 s⁻¹ on both by all 3 methods. Its binding on CoSi₂(111) has these doubts. The search for poses also met a reacted state (MoCl₅ → MoCl₃* + Cl* + Cl*) at about -4.9 eV in r²SCAN+rVV10, below the bound molecule and every product on the surface that is given. No path to it is given, so the molecule may be held more firmly than these values and rates suggest. Its reaction on SiO₂ has these doubts. Another proposed path, which might be lower, came to nothing in DFT.", "r²SCAN+rVV10": 1.0, "rev-vdW-DF2": 2.0, "optB88-vdW": 0.0}, {"member": "MoOCl₄ [tetrachlorooxomolybdenum]", "note": "By r²SCAN+rVV10, on CoSi₂(111) the precursor binds by 3.3 eV and stays, and is assumed to be taken up at every collision, which is an upper limit, as any barrier on its way in is left out. On CoSi₂(111) its bound state already has a bond far longer than in the gas, and so is partly reacted. On SiO₂ the precursor is taken up by reacting (O–H* + MoOCl₄ → O–MoOCl₃* + HCl), at about 10^1 s⁻¹. On SiO₂ that reaction may have an easier way than the one that is given, so the rate may be too low. Its calculated uptake is at least tenfold faster on CoSi₂(111) by all 3 methods. It's over 1 s⁻¹ on both by all 3 methods. Its binding on CoSi₂(111) has these doubts. The bound molecule has a bond far longer than in the gas (Mo–Cl, by 22%), so it's only loosely called whole. The search for poses also met a reacted state (MoOCl₄ → MoOCl₂* + Cl* + Cl*) at about -4.3 eV in r²SCAN+rVV10, below the bound molecule and every product on the surface that is given. No path to it is given, so the molecule may be held more firmly than these values and rates suggest. Its reaction on SiO₂ has these doubts. Its top is that of an earlier step, on the one way that DFT traced back from its path's start, and another way might be lower.", "r²SCAN+rVV10": 2.7, "rev-vdW-DF2": 3.6, "optB88-vdW": 2.4}, {"member": "RuO₄ [ruthenium tetroxide]", "note": "By r²SCAN+rVV10, on CoSi₂(111) the precursor binds by 6.0 eV and stays, and is assumed to be taken up at every collision, which is an upper limit, as any barrier on its way in is left out. On SiO₂ the precursor is taken up by reacting (O–H* + RuO₄ → O–RuO₃(OH)*), at under 10^-10 s⁻¹, or at about 10^-6 s⁻¹ if that product, which can fall back, is used up at once. Its calculated uptake is at least tenfold faster on CoSi₂(111) by all 3 methods. Its binding on CoSi₂(111) has these doubts. One of its paths starts from a minimum at about -7.3 eV in r²SCAN+rVV10, which lies below the bound molecule but wasn't counted as whole. A molecule that settles there is held more firmly, and may face higher barriers, than is given."}]}, {"quantity": "the precursor's binding energy on the first clean surface less that on the second, in eV, which is negative where the first binds it more strongly", "methods_and_checks": ["Plane-wave PAW DFT, on periodic slabs. Learned potentials quenched any glass and proposed the poses and paths, and r²SCAN+rVV10 refined the lowest, so it gives the structures, bond lengths and charges. The other functionals' energies are single points on those structures, with hybrids only where the slab has a gap. A lower pose or path may exist, and only a few sorts of first reaction were searched. This method's transition states missed our check against measurements: r²SCAN+rVV10 put 18 of 19, mostly of small molecules on silicon and metals, lower against the gas than experiments do, and was off by 0.38 eV on average (76% of their mean size, or 3.7 decades in a rate at 250 °C), and rev-vdW-DF2 by 0.30 eV (59%). A second check judged r²SCAN+rVV10's mean errors by pass marks that we fixed beforehand. Its measurements are mostly of small molecules, and its desorptions mostly of weakly bound ones, near 200 K. The 55 free-energy barriers to desorption from metals were 22% off, mostly too high, which passes, but is no better than guessing one value for all (rev-vdW-DF2 was 30% off, mostly too low, and misses). Without Au and Ag r²SCAN+rVV10's error is 32%, which would miss. The 31 on bare oxides and graphite were 18% off, which passes (rev-vdW-DF2 was 29% off, and misses). The 20 prefactors of desorption were 1.5 decades off, mostly too high, which only just passes, but is no better than guessing one value for all. The 16 free-energy barriers to a first reaction on metals were 26% off, mostly too low, which misses (rev-vdW-DF2 was 26% off, mostly too low, and misses). The 14 free-energy barriers to a layer's decomposition on metals were 51% off, mostly too high, which misses, and is no better than guessing one value for all (rev-vdW-DF2 was 50% off, and misses). The worst was four times too high, in a perfect layer that left its fragments no free site, and 3 more layers gave no value. The 10 chances that a precursor reacts at a collision were 4.2 decades off, too high in 8, which misses, and is no better than guessing one value for all (rev-vdW-DF2 was 4.0 decades off, too high in 8, and misses). About half of those references are our estimates from the dose that saturates a face, whereas the calculation is for its best site. The 12 chances that H₂ or CH₄ reacts at a collision with a metal were 1.6 decades off, too high in 12, which passes (rev-vdW-DF2 was 1.0 decades off, too high in 10, and passes). The 43 full layers' densities were 27% off, which misses. On metals the outcome was right for 42 of 43 molecules that react on heating, and 18 of 27 that leave whole, which misses. Another 5 of its slowest cases hadn't ended. No rate was checked for a precursor of Mo, Ru or Hf, on a native oxide, or for any precursor on a layer. These are calculated steps on ideal slabs, and no forecast of whether or where a film grows, even where the methods agree. A rule that we built on such steps called 22 of 50 published cases of selective deposition rightly (44%), where always saying “no selectivity” gets 25."], "members": [{"member": "HfCl₄ [hafnium tetrachloride]", "r²SCAN+rVV10": 0.17, "rev-vdW-DF2": 0.25, "optB88-vdW": 0.51}, {"member": "Mo(CO)₆ [hexacarbonylmolybdenum]", "note": "Its binding on CoSi₂(111) has these doubts. The face has rearranged under the bound molecule, in that 1 of its Si–Si bonds parted. The binding includes that, and no barrier to it was searched for. The bound molecule has a bond far longer than in the gas (Mo–C, by 24%), so it's only loosely called whole.", "r²SCAN+rVV10": -0.23, "rev-vdW-DF2": 0.19, "optB88-vdW": 0.7}, {"member": "MoCl₅ [molybdenum pentachloride]", "note": "Its binding on CoSi₂(111) has these doubts. The search for poses also met a reacted state (MoCl₅ → MoCl₃* + Cl* + Cl*) at about -4.9 eV in r²SCAN+rVV10, below the bound molecule and every product on the surface that is given. No path to it is given, so the molecule may be held more firmly than these values and rates suggest.", "r²SCAN+rVV10": -2.3, "rev-vdW-DF2": -1.53, "optB88-vdW": -1.15}, {"member": "MoOCl₄ [tetrachlorooxomolybdenum]", "note": "Its binding on CoSi₂(111) has these doubts. The bound molecule has a bond far longer than in the gas (Mo–Cl, by 22%), so it's only loosely called whole. The search for poses also met a reacted state (MoOCl₄ → MoOCl₂* + Cl* + Cl*) at about -4.3 eV in r²SCAN+rVV10, below the bound molecule and every product on the surface that is given. No path to it is given, so the molecule may be held more firmly than these values and rates suggest.", "r²SCAN+rVV10": -2.34, "rev-vdW-DF2": -1.52, "optB88-vdW": -1.29}, {"member": "RuO₄ [ruthenium tetroxide]", "note": "Its binding on CoSi₂(111) has these doubts. One of its paths starts from a minimum at about -7.3 eV in r²SCAN+rVV10, which lies below the bound molecule but wasn't counted as whole. A molecule that settles there is held more firmly, and may face higher barriers, than is given.", "r²SCAN+rVV10": -5.35, "rev-vdW-DF2": -4.48, "optB88-vdW": -4.42}]}]}